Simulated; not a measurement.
{"formula": "Mn3Sn", "space_group": "P6_3/mmc", "property": "magnetic ground state among collinear orders", "method": {"name": "r²SCAN", "program": "dft", "known_error": "On metals of V to Ni other than oxides and halides in our tests, it told rightly whether a magnet has a net moment or is an antiferromagnet in 82 of 96, made strong magnets' net moments 14% too large on average, and gave moments to 13 of 22 that have no magnetic order."}, "notes": ["The moments are spins alone, and a site's is that within a sphere whose radius is about 0.4 of its atom's shortest bond.", "The values with spin–orbit coupling rest on a further run, with no atom moved and the spins started along c. All the others leave it out.", "A real form can lie above another if it is made at high pressure or temperature. DFT can also misrank two forms, as r²SCAN puts rutile above anatase, and hcp Co above bcc.", "r²SCAN can give a metal moments that are too large, or that the real one lacks, and can choose the wrong order.", "r²SCAN's large moments on Mn made several metals' volumes over 5% too large in our tests."], "caution": "Some of these results are doubtful; see the notes after them.", "structure": {"cell": {"a": 5.743, "c": 4.621}, "sites": [["Mn", "6h", 0.8381, 0.6762, 0.25], ["Sn", "2c", "1/3", "2/3", 0.25]], "relaxed_in": "r²SCAN", "starting_structure": "a measured one from the Crystallography Open Database"}, "values": {"magnetic_order": "antiferromagnetic", "kind_of_order_is_decided_in_this_method": true, "net_moment_μB_per_formula_unit": 0.0, "site_moments_μB": {"Mn": {"from": -3.9, "to": 3.9}, "Sn": [0.08, -0.08, 0.02, -0.02]}, "with_spin_orbit": {"sizes_of_spin_moments_μB": {"Mn": {"from": 3.73, "to": 3.9}}}, "without_it_on_the_same_k_points": {"sizes_of_spin_moments_μB": {"Mn": {"from": 3.73, "to": 3.9}}}, "list_of_orders": [{"order": "the ground state's order (spins opposed in 1/3 of the Mn–Mn pairs at 2.82 Å, 1/3 at 2.95 Å and 1/3 at 3.99 Å)", "energy_meV_per_magnetic_atom": -33}, {"order": "spins opposed in none of the Mn–Mn pairs at 2.82 Å, 2/3 at 2.95 Å and none at 3.99 Å", "energy_meV_per_magnetic_atom": -22}, {"order": "spins opposed in 2/3 of the Mn–Mn pairs at 2.82 Å, 2/3 at 2.95 Å and none at 3.99 Å", "energy_meV_per_magnetic_atom": -21}, {"order": "spins opposed in 2/3 of the Mn–Mn pairs at 2.82 Å, none at 2.95 Å and none at 3.99 Å", "energy_meV_per_magnetic_atom": -17.1}, {"order": "parallel spins", "energy_meV_per_magnetic_atom": 0}]}, "measured": ["The measured magnetic order is antiferromagnetic, in a conical pattern modulated in amplitude, at 5 K, by neutron diffraction, on a single crystal and a powder (Yang et al., arXiv:2609.09699, 2026).", "The measured ordered moment of its Mn atoms is 3 μB, by neutron diffraction (quoted by Li et al., arXiv:2109.11122, 2021).", "A real order can be non-collinear, or repeat over a longer distance than any of the few arrangements that are calculated.", "An ordered moment that is measured by neutrons includes the orbital part, and in an antiferromagnet is lowered by zero-point fluctuations of the spins, while a calculated one is the spin within a sphere."], "ground_state": {"method": "r²SCAN", "program": "dft", "energy_above_hull_meV_per_atom": 17}, "notes_on_the_results": {"notes": ["By their coarse meshes of k-points, the list's energies can be several meV off.", "The crystal lies 17 meV per atom above another structure of this formula, one built by analogy with a form of Ni₃Sn, in space group Pm-3m.", "Spins are opposed in 1/3 of the Mn–Mn pairs at 2.79 Å and in 1/3 at 2.82 Å.", "This is the lowest state found from 14 collinear starts. The list's distances and energies, per Mn, are from rougher runs with fewer k-points, on the structure relaxed from parallel spins. With the two compared states relaxed and with the full k-points, this state lies 37 meV per Mn below parallel spins. The list leaves out further states, from +0.8 up.", "By our own fit to the orders' energies, the couplings compete. So a non-collinear order, which this search leaves out, is likely to be lower.", "In its magnetic order, a distortion strains the crystal by up to 0.4% and shifts atoms by up to 0.04 Å, which is averaged out in the structure that is given."]}}